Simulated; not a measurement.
{"formula": "HfCo4As2", "space_group": "P4_2/mnm", "property": "magnetocrystalline anisotropy and orbital moments", "method": {"name": "r²SCAN with spin–orbit coupling, in the projected form, by second variation, summed by tetrahedra, without the spins' canting", "program": "dft", "known_error": "On 20 ferromagnetic metals in our tests, given their measured structures and orders, it had the measured easy direction for 16 and the anisotropy constant within a factor of two for 10, but another order can reverse its sign. r²SCAN has no unique form for spins that can tilt. On 60 random magnets with small cells, in the DFT code but with smearing, older PAW data and coarser k-meshes, the spin–orbit part in its multicollinear form, which we trust less, differed from the projected form's by a median of 21%, and had the other sign for 6."}, "notes": ["With so heavy an element, second variation can be a third off a self-consistent result.", "The anisotropy is for 0 K, and includes the dipolar energy. We haven't tested the orbital moments against measurements.", "The remaining notes are on the crystal's structure and ground state.", "r²SCAN puts the magnetic metals Cr, Fe and Co too low in energy beside many of their compounds, so one that has been made can seem unstable, most of all where that element is among its competing phases.", "r²SCAN can give a metal moments that are too large, or that the real one lacks, and can choose the wrong order."], "caution": "The crystal's structure or ground state is in some doubt; see the notes after the results.", "values": {"anisotropy_constant_MJ_per_m3": 0.77, "anisotropy_energy_meV_per_magnetic_atom": 0.11, "easy_axis": "c", "hard_axis": "[110]", "direction_is_clear_of_the_k_point_error": true, "orbital_moments_μB": {"spins along c": {"Co": 0.076}, "spins along [1 −1 0]": {"Co": 0.073}}}, "structure": {"cell": {"a": 7.002, "c": 3.754}, "sites": [["Hf", "2a", 0, 0, 0], ["Co", "8i", 0.15, 0.5897, 0], ["As", "4f", 0.286, 0.286, 0]], "relaxed_in": "r²SCAN", "starting_structure": "a calculated one, made by putting other elements into a structure from the Materials Project or the Crystallography Open Database and relaxing it with the learned potential PET-OMat"}, "ground_state": {"method": "r²SCAN", "program": "dft", "energy_above_hull_meV_per_atom": 73, "magnetic_order": "antiferromagnetic"}, "notes_on_the_results": {"notes": ["In the calculated order, spins are parallel out to 2.55 Å, and opposed in half of the Co–Co pairs at 2.58 Å. The real crystal's pattern can be another.", "Spin–orbit coupling is added to the collinear state by second variation. In r²SCAN the spin moments within atomic spheres are Co ±1.54 and ±1.50 μB.", "The easiest direction is c. Spins along [1 −1 0] cost 0.111 meV per magnetic atom more, and along [110], the hardest, 0.134. The barrier between the first two is K = 0.77 MJ/m³, to within about 0.03 from the k-points and how they are summed. The order has less symmetry than the crystal, and these directions are for one of its domains.", "In meV per magnetic atom, the energy along [1 −1 0] less that along c is made of +0.083 from spin–orbit coupling in second variation with smearing, −0.010 from removing the smearing and +0.038 from the dipolar fields between the atoms (without a sample's shape). Half the change in each element's spin–orbit energy is Hf +0.041, Co +0.032, As +0.014. That splits what two elements cause together equally between them, and would add up to the first part if second order were exact.", "Orbital moments are means over a site's atoms, projected on orthogonalised (Löwdin) atomic orbitals, in second variation, and positive where parallel to the atom's spin.", "The dipolar part is summed over the spin density of the run without spin–orbit coupling. It leaves out each atom's field on itself, taking an atom to be all the points that lie nearest to it.", "In its projected form, r²SCAN sees the spin density only along the direction that is being tested, so a tilt of the spins away from that direction has no exchange field. Symmetry lets the spins cant when they lie along some of these directions. The projected form leaves out the energy of that canting, which can exceed the whole anisotropy, and reverse its sign.", "The finest k-mesh has 864 points. The directions' energies are summed on it by tetrahedra, which have no smearing but converge more slowly with the k-mesh. The density, the spin and orbital moments and the elements' shares have a Gaussian smearing of 0.1 eV. The PAW data and the cutoff, of 561 eV, are the defaults of the DFT code.", "The remaining notes are on the crystal's structure and ground state.", "In its magnetic order, a distortion strains the crystal by up to 0.8% and shifts atoms by up to 0.02 Å, which is averaged out in the structure that is given."]}, "run_times": {"this_property": ["r²SCAN single point (28 atoms, 108 k-points, spin-polarised): 38 s on 16 vCPUs (Intel Xeon).", "NumPy and SciPy, dipolar sum over the spin density: 12 s on 16 vCPUs (Intel Xeon).", "r²SCAN single point with force-theorem magnetic anisotropy, continued from the converged state (28 atoms, 108 k-points, 864-point k-mesh for the non-self-consistent bands, spin-polarised): 7.1 min on 16 vCPUs (Intel Xeon).", "Together these used 2.1 vCPU-hours."]}}